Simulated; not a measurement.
{"formula": "CaCu2O4", "space_group": "I4_1/a", "property": "surface energy and band edges", "of": {"face": "(1 1 0)", "terminations": ["half a plane of Ca, with O at 0.33 Å beneath it as cut", "half a plane of Ca, with O at 0.33 Å beneath it as cut"]}, "method": {"name": "r²SCAN on a slab, with HSE06 for the band edges that are marked so", "program": "dft", "known_error": "In our tests on ten faces, ionisation energies were on average 0.4 eV off in HSE06 and 0.8 in r²SCAN, and up to 1.1 and 1.7 too low (MgO), and seven faces' affinities 0.3 and 0.4 eV off on average, and up to 0.9 and 1.2; the surface energy is untested."}, "notes": ["The band edges are the crystal's own, and leave out the face's states in the gap, which either side may hold.", "The cut leaves half of one plane on each side, and a face that ends in a whole plane can have very different values.", "The cut breaks 15.8 Ca–O (2.42 to 2.46 Å) and 5.3 Cu–O (1.83 Å) bonds per nm², for the two new faces together.", "The slab's two sides end in the same planes, but their atoms may lie differently, so its energy and stress are their means, and any pair of numbers has one for each.", "The slab is bare and stoichiometric. A learned potential (PET-OMat) chose its cut and starting positions, from which r²SCAN relaxed it, with its middle held. A reconstruction may have been missed.", "The remaining notes are on the crystal's structure and ground state.", "In our tests on oxides and fluorides of Cu or Ag that is beyond divalent, the gap in r²SCAN was typically 45 to 65% narrower than HSE06's, which may itself be too wide."], "caution": "Some of these results are doubtful; see the notes after them.", "structure": {"origin_choice": 2, "cell": {"a": 5.706, "c": 9.391}, "sites": [["Ca", "4a", 0, 0.25, 0.125], ["Cu", "8d", 0, 0, 0.5], ["O", "16f", 0.1423, 0.0246, 0.3257]], "relaxed_in": "r²SCAN", "starting_structure": "a calculated one from the Materials Project", "slab": {"atoms": 140, "thickness_A": 20.2, "surface_cell": {"a": 6.19, "b": 12.38, "gamma": 81.3}}}, "values": {"mean_surface_energy_J_per_m2": 1.48, "ionisation_energy_eV": [5.95, 5.92], "electron_affinity_eV": [4.98, 4.95], "ionisation_energy_hse06_eV": [7.01, 6.87], "electron_affinity_hse06_eV": [4.74, 4.6], "filled_surface_states_above_valence_top_eV": 0.67, "mean_tensile_surface_stress_averaged_over_directions_N_per_m": 1.4, "outer_atoms_move_out_from_slab_middle_A": [{"Ca": -0.25}, {"Ca": -0.23}]}, "ground_state": {"method": "r²SCAN", "program": "dft", "energy_above_hull_meV_per_atom": 0, "magnetic_order": "none"}, "notes_on_the_results": {"notes": ["Relaxing forms new Cu–O bonds of 1.82 Å in place of severed ones.", "It moves O atoms by up to 1.2 Å, so the values are of a face that has rearranged, and may no longer end as it was cut.", "The slab has a gap of at most 0.2 eV, because its faces have states of their own or charge passes between them. Moments or a larger reconstruction could widen the gap and lower the energy.", "Another cut of this face gives 1.49 J/m².", "Another cut of this face, which the learned potential puts about as low or lower, wasn't calculated to the end or failed a check.", "The remaining notes are on the crystal's structure and ground state.", "Learned potentials relaxed some other structures of this formula and put them higher, and DFT didn't calculate them, so one may still be lower."]}, "run_times": {"this_property": ["The learned potential PET-OMat, first guess at the structure, which DFT may not use (14 atoms): 9 s on 4 vCPUs (AMD EPYC).", "The learned potential PET-OMat, screening and relaxations of candidate slabs, 3 runs (at most 128 atoms): from 2.2 min (1 face) to 7.4 min (12 faces) on 16 vCPUs (AMD EPYC), summing to 12 min.", "r²SCAN single point, 30 runs: from 17 s (14 atoms, 210 k-points) to 14 min (140 atoms, 54 k-points, cell with vacuum) on 16 vCPUs, summing to 2.0 h.", "r²SCAN single point (70 atoms, 54 k-points, cell with vacuum): 9 s on one H100 GPU.", "r²SCAN single point, 4 runs: from 19 s (14 atoms, 225 k-points) to 2.9 min (14 atoms, 1,260 k-points) on 4 vCPUs, summing to 4.1 min.", "r²SCAN relaxation in a fixed cell, 10 runs (cell with vacuum): from 64 s (84 atoms, 9 k-points, 7 steps) to 9.9 min (70 atoms, 24 k-points, 7 steps) on 16 vCPUs (AMD EPYC), summing to 43 min.", "HSE06 single point with band energies (14 atoms, 5×5×5 k-mesh, bands at 2 k-points): 44 s on 16 vCPUs (AMD EPYC).", "r²SCAN single point with band energies (14 atoms, 5×5×5 k-mesh, bands at 1 k-point): 9 s on 4 vCPUs (AMD EPYC).", "r²SCAN single point with band energies, 3 runs (140 atoms, cell with vacuum): from 3.6 min (15 k-points, bands at 17 k-points) to 15 min (45 k-points, bands at 17 k-points) on 16 vCPUs (AMD EPYC), summing to 25 min.", "HSE06 single point, unfinished (70 atoms, 8 k-points, cell with vacuum): 5.0 h on 16 vCPUs (AMD EPYC).", "HSE06 single point, 3 runs (84 atoms, cell with vacuum): from 24 min (4 k-points) to 1.7 h (8 k-points) on 32 vCPUs (AMD EPYC), summing to 2.8 h.", "Together these used 225 vCPU-hours and 9 s of an H100.", "These runs were for 8 cuts of its faces together."]}}